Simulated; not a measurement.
{"formula": "Zr4PdCu3", "space_group": "Pmm2", "property": "magnetic ground state among collinear orders", "method": {"name": "r²SCAN", "program": "dft", "known_error": "On metals with no moment on V to Ni or in an f shell in our tests, it told rightly whether a magnet has a net moment or is an antiferromagnet in 4 of 7, gave moments to 7 of 18 that have no magnetic order, and made weak magnets' moments several times too large. Its competing phases and elements may have used any of our builds. Put on one zero, their energies agreed within 0.13 meV per atom in nine of ten, but about one magnetic run in fifty ended in another state."}, "notes": ["The moments are spins alone, and a site's is that within a sphere whose radius is about 0.4 of its atom's shortest bond.", "A label such as Zr1 counts that element's sites, in the structure's order."], "caution": "Some of these results are doubtful; see the notes after them.", "values": {"magnetic_order": "antiferromagnetic", "kind_of_order_is_decided_in_this_method": false, "net_moment_μB_per_formula_unit": 0.0, "site_moments_μB": {"Zr1": [0.23, -0.23], "Zr2": [0.21, -0.21], "Zr3": [0.09, -0.09], "Zr4": [0.08, -0.08], "Pd": [0.04, -0.04], "Cu2": [0.05, -0.05], "Cu3": [0.07, -0.07]}, "list_of_orders": [{"order": "the ground state's order (spins opposed in none of the Zr1–Zr1 pairs at 4.18 Å and all of the Zr1–Zr2 pairs at 7.69 Å)", "energy_meV_per_magnetic_atom": -2.4}, {"order": "parallel spins", "energy_meV_per_magnetic_atom": 0}, {"order": "spins opposed in all of the Zr1–Zr1 pairs at 4.18 Å (0.2 μB on only half of the Zr)", "energy_meV_per_magnetic_atom": 11.5}]}, "structure": {"cell": {"a": 3.306, "b": 4.178, "c": 10.377}, "sites": [["Zr", "1a", 0, 0, 0], ["Zr", "1b", 0, 0.5, 0.2872], ["Zr", "1c", 0.5, 0, 0.4887], ["Zr", "1d", 0.5, 0.5, 0.7871], ["Pd", "1a", 0, 0, 0.7175], ["Cu", "1b", 0, 0.5, 0.5596], ["Cu", "1c", 0.5, 0, 0.2134], ["Cu", "1d", 0.5, 0.5, 0.0659]], "relaxed_in": "r²SCAN", "starting_structure": "a calculated one from the Alexandria database"}, "ground_state": {"method": "r²SCAN", "program": "dft", "energy_above_hull_meV_per_atom": 41}, "notes_on_the_results": {"notes": ["By their coarse meshes of k-points, the list's energies can be several meV off.", "The magnetic order is undecided, since the lowest states are too close to rank with confidence. One of them has a net moment of 1.4 μB per formula unit, and the values are for another. Spins are parallel out to 7.55 Å, and opposed in 1/3 of the Zr1–Zr2 pairs at 7.69 Å and in none of the Zr1–Zr1 pairs at 7.82 Å. The spins form (001) layers 3.0 to 7.4 Å apart, two up and two down. DFT often gives a metal weak moments that the real one lacks, so this one's may not be real.", "This is the lowest state found from 14 collinear starts. The list's distances and energies, per magnetic atom, are from rougher runs with fewer k-points, on the structure relaxed from parallel spins. With the full k-points, and relaxed only where that promised a gain, this state lies 1.6 meV per magnetic atom below parallel spins. Relaxing this order promised next to no gain, so its structure is the one to which the parallel start relaxed. The list leaves out the state without moments, which lies at +19.8. The atoms that count as magnetic here are half of the Zr."]}}